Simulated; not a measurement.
{"formula": "ZnInGaO4", "space_group": "Cmcm", "property": "band gap", "method": {"name": "HSE06, without phonons or spin–orbit coupling, but for the values that name the coupling", "program": "dft", "known_error": "In our tests on 31 oxides and halides of Zn, Cd, Ga, In, Ge, Sn or Sb, HSE06's gap was nearly always narrower than the measured one, by 0.55 eV on average."}, "notes": ["Coordinates of k are in the reciprocal axes of the conventional cell."], "caution": "The crystal's structure or ground state is in some doubt; see the notes after the results.", "structure": {"cell": {"a": 5.797, "b": 8.96, "c": 6.419}, "sites": [["Zn", "4c", 0, 0.3383, 0.25], ["In", "4a", 0, 0, 0], ["Ga", "4c", 0, 0.6536, 0.25], ["O", "8f", 0, 0.2367, 0.5119], ["O", "8g", 0.2389, 0.5086, 0.25]], "relaxed_in": "r²SCAN", "starting_structure": "a calculated one from the Alexandria database"}, "values": {"band_gap_eV": 2.74, "gap_type": "indirect", "valence_top_at": "zone-boundary point k = (0, 1, 0)", "conduction_bottom_at": "Γ", "least_direct_gap_eV": 2.82, "least_direct_gap_at": "Γ", "band_gap_with_spin_orbit_eV": 2.74}, "measured": ["Measured on InGaZnO4 (R-3m): band gap 3.5 eV (single crystal).", "Measured on InGaZnO4 (R-3m): band gap 3.27 eV (powder, optical gap).", "Measured on InGaZnO4 (phase not stated): band gap 3.4 eV."], "ground_state": {"method": "r²SCAN", "program": "dft", "energy_above_hull_meV_per_atom": 62, "band_gap_eV": 1.59, "magnetic_order": "none"}, "notes_on_the_results": {"notes": ["Spin–orbit coupling doesn't change the gap in r²SCAN on this structure, and so is taken not to change HSE06's.", "The remaining notes are on the crystal's structure and ground state.", "Another structure of this formula, one from the Materials Project in space group R3m, lies 40 meV per atom below the crystal."]}, "run_times": {"this_property": ["HSE06 single point (14 atoms, 64 k-points): 14 s on 16 vCPUs (AMD EPYC).", "r²SCAN+SOC single point with band energies (14 atoms, 60 k-points, with a search for the band edges over many further k-points): 13 s on 16 vCPUs (AMD EPYC).", "Together these used 7.2 vCPU-minutes.", "Of these, the runs added for a study of the band edges with spin–orbit coupling (methods run: r²SCAN+SOC) used 3.5 vCPU-minutes.", "A calculation may also rest on runs that weren't added for it."]}}